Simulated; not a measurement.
{"formula": "NdCu2In", "space_group": "Fm-3m", "property": "Bader charges", "method": {"name": "r²SCAN, with Bader's analysis of the density", "program": "our DFT code", "known_error": "In our tests on ten compounds of lanthanides with 4f in the core, our DFT code's charge on the lanthanide was 0.03 to 0.08 e higher than VASP's, and no other element's differed by more."}, "notes": ["A Bader charge is not an oxidation state: in a salt it's usually smaller, and in an alloy it also counts how the atoms share the space.", "Our own script averages the atoms' charges, and gives any maximum of the density on a bond between two like atoms of a non-metal or metalloid to those atoms.", "Electrons between the atoms, as in an electride, count as an atom's unless the density has a maximum there.", "The remaining notes are on the crystal's structure and ground state.", "Nd is calculated as trivalent, with its 4f electrons held in the core, so their moment and levels are left out. Its PAW file is pslibrary's, regenerated with an added f projector that was set by agreement with VASP."], "structure": {"cell": {"a": 6.735}, "sites": [["Nd", "4a", 0, 0, 0], ["Cu", "8c", 0.25, 0.25, 0.25], ["In", "4b", 0.5, 0.5, 0.5]], "relaxed_in": "r²SCAN", "starting_structure": "a measured one from the Crystallography Open Database"}, "values": {"mean_charges_e": {"Nd": 1.35, "Cu": -0.57, "In": -0.22}, "mean_basin_volumes_Å3": {"Nd": 19.0, "Cu": 17.5, "In": 22.3}}, "ground_state": {"method": "r²SCAN", "program": "our DFT code", "energy_above_hull_meV_per_atom": 35, "magnetic_order_without_4f_moments": "none"}, "run_times": {"this_property": ["Our DFT code, r²SCAN single point with Bader charges (4 atoms, 14×14×14 k-mesh): 15 s on 4 vCPUs (AMD EPYC)."]}}